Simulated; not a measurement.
{"formula": "La3RuAg2", "space_group": "P2/m", "property": "Mössbauer parameters", "of": {"nucleus": "99Ru"}, "method": {"name": "r²SCAN", "program": "dft", "known_error": "In our tests its isomer shifts missed 11 measured ones by 0.06 mm/s on average, of a range of 1.9."}, "notes": ["The parameters are for atoms at rest. Velocities are for the γ ray of 89.4 keV. The coupling is eQVzz, for the excited level's tabulated quadrupole moment Q of +231 mb (Stone, IAEA, INDC(NDS)-0833, 2021).", "The isomer shift is against Ru metal, from the density at the nucleus by a straight line that is fitted to the measured shifts of 11 sites. Four of those are complex ions, which we calculated in salts of our own choice. We haven't compared this nucleus's calculated couplings with measured ones."], "structure": {"cell": {"a": 5.303, "b": 7.629, "c": 8.071, "beta": 108.3}, "sites": [["La", "2i", 0, 0.2299, 0], ["La", "4o", 0.3202, 0.2273, 0.6464], ["Ru", "2m", 0.1186, 0, 0.3234], ["Ag", "1d", 0.5, 0, 0], ["Ag", "1e", 0.5, 0.5, 0], ["Ag", "2n", 0.1666, 0.5, 0.3211]], "relaxed_in": "r²SCAN", "starting_structure": "a calculated one from the Alexandria database"}, "values": {"sites": {"Ru": {"isomer_shift_mm_per_s": 0.08, "quadrupole_coupling_mm_per_s": -0.23, "Vzz_1e21_V_per_m2": -2.96, "asymmetry": 0.44, "Vzz_axis": "at 36° to its shortest bond (to La)"}}}, "ground_state": {"method": "r²SCAN", "program": "dft", "energy_above_hull_meV_per_atom": 57, "magnetic_order": "none"}, "notes_on_the_results": {"notes": ["By Löwdin's projections, Ru's d orbitals hold 7.49 electrons, and dxy + dx²−y² − (dxz + dyz)/2 − dz² is +0.01, with z along the axis of Vzz. These counts move charge from anions to cations, so they compare only between sites with like neighbours, and to about 0.03 electron. A positive imbalance makes Vzz more positive, but uneven p orbitals, which aren't counted, often outweigh it."]}, "run_times": {"this_property": ["r²SCAN single point with electric field gradients, 2 runs (12 atoms): 19 s (280 k-points) and 35 s (648 k-points) on 16 vCPUs (AMD EPYC).", "r²SCAN single point (12 atoms, 280 k-points): 28 s on 16 vCPUs (AMD EPYC).", "Together these used 22 vCPU-minutes."]}}